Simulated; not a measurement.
{"defect": "a dangling bond on Ga, backed by three N", "passivant": "F", "place": "0.6 Å into the GaN from interface 1, the Ga face, (0001), of GaN under SiO₂", "stack": "SiO₂ on the polar faces of GaN", "series": ["one dangling bond's passivants (at H156, a dangling bond on Ga, backed by three N) in a stack of SiO₂ on the polar faces of GaN, by the passivant", "F on the dangling bonds in a stack of SiO₂ on the polar faces of GaN"], "model": "The clean cell has 266 atoms and is 11.5 × 11.5 Å in the plane. It repeats 12 Å of GaN and 13 Å of amorphous SiO₂, with no vacuum. In the plane the GaN has r²SCAN's lattice constant (a = 3.184 Å). The film is one small, fully bonded network of about 2.3 g/cm³, which stands in for the glass. Interface 1 has 12 Ga–O bonds to the film. Interface 2 has seven N–Si and four N–Ga bonds to the film, with four Ga atoms in the film beside it. Both faces' bonding was chosen by counting electrons, to fill every bond and to offset the crystal's polarisation. The cell has one threefold Ga atom and three threefold O atoms. The cell is one of 48 networks that were annealed by switching bonds under a model of springs, with six H atoms on chosen sorts of site. The learned potential PET-MAD relaxed the lowest, and r²SCAN chose among eight for a low energy, a clean gap, a small field in the channel and a usual density. The cell was aged until 47 anneals and pushes with PET-MAD proposed nothing that r²SCAN put 0.01 eV lower. r²SCAN then relaxed its atoms and its period. A real interface has many local structures, and this is only one.", "method": "Plane-wave PAW DFT in our DFT code, with waves that fade out about a cutoff of 510 eV and end at 561, the one k-point (¼, ¼, ¼) and 0.01 eV of Gaussian smearing. The meta-GGA r²SCAN and the screened hybrid HSE06 each relaxed all the atoms, at a fixed lattice. The learned potential PET-MAD, which knows no charge, relaxed 12 starts of the bare defect and 40 with the passivant, and proposed their forms. Rough neutral single points, and then the relaxed states' orbitals, suggested which charges could be stable with the Fermi level between about -1.0 and 4.8 eV on HSE06's scale below. No charge past ±4 was tried, nor past ±2 in a cell that differs from the clean one only by an O atom or an added H. r²SCAN relaxed the likeliest forms, and any that were built by rule, with the charge +1, 0 or −1 when bare and +2, +1 or 0 with the passivant. In each charge that the passivated one held, it also relaxed any new form among the lowest two that another learned potential found from those forms and 32 or more distortions. For the passivated defect that search had two rounds, whose starts and forms are counted together, repeats included. The second had more and other distortions, and handed up to twice as many forms to r²SCAN. HSE06 relaxed the lowest of them, and further starts. Each charge's lowest state was then solved again with a free spin and a search for lower electronic states. A charge counts only if it stays at the defect, and its periodic images are removed by this study's own solution of Komsa and Pasquarello's model for layered dielectrics. The single points are only of the charges that HSE06 holds. So small a cell can't show a shallow level. A layer's band edges are calculated apart, in the same functional on a k-mesh, and lined up by the potential at its inner atoms. They are the bulk material's, and lack a thin layer's confinement, though a monolayer's are those of the lone sheet. A crystal's have r²SCAN's shift from spin–orbit coupling, which nothing else has, and a glass's lie in the tails of its bands. No energy has vibrations or temperature.", "known_errors": "Against 10 measured activation energies of H₂'s reaction with dangling bonds and of the H's loss, with zero-point terms, HSE06 was 0.35 eV off on average (16% of their size). That missed our marks, but beat predicting no change between like cases. The others' mean misses were: HISS 0.36 eV (17%), r²SCAN 0.39 eV (18%). At the Si and Ge of a channel, its barriers counted from H₂ in the gas were on average 0.33 eV too low (21%), and its energies to free an H atom 0.48 eV too high (18%). Some of the measured barriers count from H₂ dissolved in the oxide, which could move that first error by 0.1 eV (6%) either way. Those are all in Si, SiGe, SiC or SiO₂, and no other material's, passivant's or step's energy was checked. r²SCAN's anharmonic X–H stretches were on average 2.6% from 12 measured ones, some of them on free surfaces. That failed our check, as it did no better between like cases than predicting no change. Against 10 measured levels of dangling bonds at Si and SiC under SiO₂, HSE06 was 0.58 eV off on average (28% of the gap). That failed our check, as it did no better between like cases than predicting no change. On Si its +1/0 levels were on average 0.31 eV too low (28%), and its 0/−1 levels 0.13 eV too high (12%). On SiC those of a C adatom over a second-layer C, which may not be the measured centre, were 2.01 eV too high (62%). On the hollow site, which was tried afterwards, its +1/0 level was 0.43 eV too low (13%), and its 0/−1 level 0.92 eV too high (28%). Against 46 measured levels of main-group defects in bulk crystals, placed in the middle of such stacks' channels, HSE06 gave a value for 43, and was 0.13 eV off on average (7% of the gap). That missed our marks, but beat predicting no change between like cases. Against 24 measured levels of transition metals placed likewise, HSE06 was 0.18 eV off on average (13% of the gap). That passed our check. Against 9 measured levels in insulators, which are less surely assigned, HSE06 gave a value for 7, and was 0.54 eV off on average (8% of the insulator's calculated gap), mostly too low. That missed our marks, but beat predicting no change between like cases. Against 36 measured valence offsets at insulators, HSE06 was 0.73 eV off on average (36% of their size), mostly too low. That missed our marks, but beat predicting no change between like cases. HSE06's isotropic hyperfine couplings were a median of 22% from 9 measured ones. That missed our marks, but beat predicting no change between like cases. This stack's HSE06 barrier for holes from GaN into amorphous SiO₂, at its (0001) face, is 1.16 eV (53%) under the median of 4 laboratories' measurements, which span 1.4 eV. This stack's HSE06 barrier for holes from GaN into amorphous SiO₂, at its (000-1) face, is 1.60 eV (60%) under the median of 2 laboratories' measurements, which span 1.1 eV. This stack's HSE06 barrier for electrons from GaN into amorphous SiO₂, at its (0001) face, is 0.31 eV (11%) over one laboratory's measurement. This stack's HSE06 barrier for electrons from GaN into amorphous SiO₂, at its (000-1) face, is 1.10 eV (52%) over one laboratory's measurement. A 4×4 k-mesh moved r²SCAN's formation energies of seven defects by up to 0.03 eV (about 1%) in a stack on Si that is 12 Å wide, and a Si vacancy's by 0.18 eV (about 5%) in one of 11 Å. The search for forms had one round unless the method says two, and it can miss a lower one, above all in a glass. After one round, a harder search put some charge over 0.1 eV lower in r²SCAN in 18 of 70 random defects, by 0.55 eV on average (19% of those formation energies) and up to 1.3. After two, a third round did so in 8 of 50 others, by 0.47 eV on average (23% of those formation energies) and up to 1.0. A state with fewer than two unpaired electrons had our DFT code's light search for lower electronic states, and its standard one lowered none of 180 such states. In 139 defects, VASP's r²SCAN levels on the same structures differed by 0.02 eV on average (0.8% of the first layer's HSE06 gap). In 73 cases drawn at random, a wider search from another seed found a passivated form over 0.1 eV lower in r²SCAN for 21, by up to 3.44 eV (74% of its binding energy). In 69 cases, VASP's r²SCAN binding energy on the same structures differed by 0.03 eV on average (0.5%).", "notes": ["The stack was built round an H atom at this site, so a larger passivant may have less room than one that was there as the insulator grew.", "In each charge the search preferred forms in which the passivant stays as a cap on that atom. One with other bonds can be lower.", "The lone interstitial: In HSE06's charge −1 it brings the new bonds Ga53–F267, Ga56–F267 and Ga58–F267. Charge +4 and +3 is lower in part of the gap, with holes in a new bond between two of the stack's anions beside the F.", "Bare: At a level outside the gap of GaN, one of the two charges would in time give its carrier to those bands. It stays at the defect here, since this thin cell's gap is wider or its own atoms hold it.", "With the passivant: Other charges were tried only in r²SCAN, which gave none that HSE06 took up. This cell can't show a shallow level.", "With the passivant: The defect may have further levels in its own layer's wider gap, since a charge whose orbital lies in the bands of GaN can't be kept on it here."], "conventions": "Edges, levels and orbitals count from each functional's own valence edge of GaN, where that layer comes nearest to the bare defect, though a lone interstitial inside that layer counts from the edge at its own place. A built-in field makes that edge vary with depth, which moves any energy that changes the charge. A binding energy is what it takes to remove the passivant, and a reaction energy is negative where passivation gives energy off. An energy at an edge or at mid-gap has the Fermi level there in GaN, and each defect in its lowest held charge. Atoms keep their numbers in the clean stack, added ones follow those, and z runs across the layers. Each near atom is at its periodic image nearest the defect, so a bond may cross the cell's edge. An IAO charge is an atom's charge in our DFT code's intrinsic atomic orbitals.", "band_edges_eV": {"HSE06": {"GaN": {"valence": 0.0, "conduction": 3.21}, "amorphous SiO₂": {"valence": -1.03, "conduction": 6.44}}, "HISS": {"GaN": {"valence": 0.0, "conduction": 4.06}, "amorphous SiO₂": {"valence": -1.33, "conduction": 7.21}}, "TASK": {"GaN": {"valence": 0.0, "conduction": 3.11}, "amorphous SiO₂": {"valence": -0.92, "conduction": 7.58}}, "r²SCAN": {"GaN": {"valence": 0.0, "conduction": 2.36}, "amorphous SiO₂": {"valence": -0.76, "conduction": 5.6}}, "G₀W₀ from HSE06, in the bulk crystal, on HSE06's scale, with no like correction to the defect's levels": {"known_error": "G₀W₀'s edges aren't shown to be better than the hybrids'. It has no vertex terms or vibrations, its gap of Si is 1.41 eV, or 26% over the 1.12 measured at room temperature, and a start from r²SCAN made seven crystals' gaps 6 to 15% narrower.", "GaN": {"valence": -0.8, "conduction": 3.11}}}, "binding_energy_eV": {"against a free F atom": {"with both in charge 0": {"HSE06": 5.29, "HISS": 5.47, "r²SCAN": 5.48}, "at the valence edge": {"HSE06": 2.36, "HISS": 2.06, "r²SCAN": 3.24}, "at mid-gap": {"HSE06": 3.96, "HISS": 4.09, "r²SCAN": 4.43}, "at the conduction edge": {"HSE06": 5.29, "HISS": 5.47, "r²SCAN": 5.48}}, "against interstitial F, as found at one place 4.9 Å into the GaN": {"at the valence edge, with that as the fluoride ion": {"HSE06": 3.66, "r²SCAN": 3.59}, "at mid-gap, with that as the fluoride ion": {"HSE06": 3.66, "r²SCAN": 3.59}, "at the conduction edge, with that as the fluoride ion": {"HSE06": 3.38, "r²SCAN": 3.46}, "at the valence edge, with that in its lowest charge, which in HSE06 is +4": {"HSE06": -0.12, "r²SCAN": 2.12}}}, "reaction_energy_at_mid-gap_eV": {"exchanging atoms with F₂ molecules": {"HSE06": -3.19, "HISS": -3.44, "r²SCAN": -3.57}, "from HF, giving off 1/2 H₂": {"HSE06": -0.28, "HISS": -0.4, "r²SCAN": -0.75}}, "effect on the gap of GaN": {"bare, it has a deep level in the gap; with the passivant, it is neutral across the gap": ["HSE06", "HISS", "r²SCAN"]}, "lowest_held_charges_as_the_Fermi_level_rises_through_that_gap": {"bare": {"HSE06": ["+1", "0"], "HISS": ["+1", "0"], "TASK": ["+1", "0"], "r²SCAN": ["+1", "0"]}, "passivated": {"HSE06": ["0"], "HISS": ["0"], "r²SCAN": ["0"]}}, "charge_transition_levels_eV": {"bare": {"+1/0": {"HSE06": 2.93, "HISS": 3.41, "TASK": 2.37, "r²SCAN": 2.23}, "0/−1": {"HSE06": 3.57, "HISS": 4.19, "TASK": 3.29, "r²SCAN": 2.9}}, "passivated": "No deep level was found."}, "agreement_of_the_functionals": {"spread_of_the_binding_energy_at_mid-gap": "0.47 eV, or 12% of HSE06's binding energy", "all_give_the_reaction_with_the_elements_one_sign": true, "all_give_one_effect_on_the_gap": true}, "bare_at_mid-gap_in_HSE06": [{"charge": "+1", "net_spin_moment_mu_B": 0, "atoms": [{"atom": "Ga138", "bonds_angstrom": {"N124": 1.868, "N125": 1.871, "N122": 1.89}, "bond_angles_degrees": [114.3, 116.5, 123.2], "iao_charge": 0.96, "iao_charge_in_the_clean_stack": 0.66}], "largest_move_of_a_host_atom_angstrom": {"within 5 Å": 0.4, "beyond": 0.11}, "included_correction_for_periodic_images_eV": 0.11}], "passivated_in_HSE06": [{"charge": "0", "net_spin_moment_mu_B": 0, "atoms": [{"atom": "F267", "bonds_angstrom": {"Ga138": 1.779}, "iao_charge": -0.54}, {"atom": "Ga138", "bonds_angstrom": {"F267": 1.779, "N124": 1.926, "N125": 1.926, "N122": 1.95}, "bond_angles_degrees": [92.3, 107.6, 108.6, 111.8, 117.5, 118.3], "iao_charge": 1.0, "iao_charge_in_the_clean_stack": 0.66}], "new_bonds_angstrom": {"Ga138–F267": 1.78}, "largest_move_of_a_host_atom_angstrom": {"within 5 Å": 0.17, "beyond": 0.04}, "included_correction_for_periodic_images_eV": 0.0, "near_atoms_angstrom": {"F267": [-0.14, -0.17, 0.86], "Ga138": [0.14, 0.17, -0.86], "N122": [-1.67, -0.38, -1.34], "N124": [1.46, -1.05, -1.53], "N125": [0.69, 1.95, -1.36], "O151": [2.35, -1.74, 0.74], "Ga137": [1.21, -2.76, -0.72], "Ga148": [-2.92, 1.04, -0.89], "O259": [0.31, 1.65, 2.81], "O266": [1.04, -0.93, 2.98], "Ga141": [-0.65, 3.2, -0.69], "Ga140": [3.19, -0.69, -0.74], "Si198": [-0.02, 0.2, 3.44], "O226": [-1.53, -0.35, 3.25], "Si191": [2.45, -1.39, 2.36], "Ga107": [-1.58, -0.35, -3.34], "Ga109": [1.52, -1.09, -3.42], "Ga110": [0.68, 1.97, -3.3], "N93": [0.18, 0.2, -3.97]}}], "higher_forms_with_the_passivant": {"charge 0": {"r²SCAN": [{"eV_higher": 0.04, "net_spin_moment_mu_B": 0, "new_bonds_angstrom": {"Ga138–F267": 1.97}}]}}, "charges_tried_and_not_held_with_the_passivant": {"r²SCAN": {"+2": "a hole lay in the stack's own filled states, wholly or in part", "+1": "a hole lay in the stack's own filled states, wholly or in part"}}, "run_times": ["r²SCAN relaxation in our DFT code, 47 runs (265 to 267 atoms): 59 to 3,384 s each on 16 vCPUs (AMD EPYC, AMD EPYC 9755, Intel Xeon, Intel Xeon Platinum 8259CL).", "search of the defect's forms with the learned potential PET-MAD, 5 runs (265 to 267 atoms): 152 to 379 s each on 16 vCPUs (AMD EPYC, Intel Xeon).", "r²SCAN single point with a search for lower states in our DFT code, 11 runs (265 to 267 atoms): 196 to 1,254 s each on 16 vCPUs (AMD EPYC, Intel Xeon).", "r²SCAN rough single points on the proposed forms in our DFT code, 10 runs (265 to 267 atoms): 68 to 247 s each on 16 vCPUs (AMD EPYC, AMD EPYC 9755, AMD EPYC 9R45, Intel Xeon, Intel Xeon 6975P-C).", "HSE06 relaxation in our DFT code, 5 runs (266 to 267 atoms): 371 to 1,102 s each on 16 vCPUs (AMD EPYC, Intel Xeon).", "HSE06 single point with a search for lower states in our DFT code, 3 runs (265 to 266 atoms): 40 to 47 s each on one H200.", "HSE06 relaxation in our DFT code, 3 runs (265 atoms): 16 to 23 s each on one H200.", "HSE06 single point with a search for lower states in our DFT code (265 atoms): 44 s on one H100.", "HISS single point with a search for lower states in our DFT code (265 atoms): 64 s on one H100.", "HISS single point with a search for lower states in our DFT code, 3 runs (265 to 266 atoms): 71 to 97 s each on one H200.", "TASK single point with a search for lower states in our DFT code, 4 runs (265 to 266 atoms): 142 to 316 s each on 16 vCPUs (AMD EPYC).", "relaxations with a learned potential, and not DFT, 11 runs (266 to 267 atoms): 5 to 19 s each on one shared H100.", "HSE06 single point with a search for lower states in our DFT code, 7 runs (266 to 267 atoms): 670 to 5,509 s each on 32 vCPUs (AMD EPYC, Intel Xeon).", "HISS single point with a search for lower states in our DFT code (266 atoms): 941 s on 32 vCPUs (AMD EPYC).", "HSE06 relaxation in our DFT code, 7 runs (267 atoms): 374 to 1,302 s each on 32 vCPUs (AMD EPYC, Intel Xeon).", "r²SCAN relaxation in our DFT code (266 atoms): 17 s on one H100."]}